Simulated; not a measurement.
{"formula": "Mn2AtCl3", "space_group": "P-3m1", "property": "band gap", "method": {"name": "HSE06, without phonons or spin–orbit coupling, but for the values that name the coupling", "program": "dft", "known_error": "In our tests on 44 magnetic insulators of 3d metals, HSE06 missed the measured gap, mostly an edge of absorption, by 0.7 eV on average, and was usually too wide."}, "notes": ["Whether the gap is direct is judged in the zone of the magnetic cell, which is twice as large as the crystal's primitive cell and folds its bands.", "Excitations within a partly filled d shell can absorb light far below this gap.", "That is with the moments along c, and is only an estimate, since a magnet's band edges may be other states in the two methods.", "The remaining notes are on the crystal's structure and ground state.", "Nearly all the compounds of At from which the hull is built are copies of like elements' compounds, so a missing competing phase is likelier than usual.", "Spin–orbit coupling, left out unless a result names it, is strong in At. In our r²SCAN tests it raised four astatides' formation energies by 0.2 eV per At atom, lowered KAtF₄'s by as much, and narrowed the astatides' gaps by up to 0.9 eV.", "r²SCAN+U+rVV10 can choose the wrong magnetic order, or give one to a crystal that really has none."], "caution": "The crystal's structure or ground state is in some doubt; see the notes after the results.", "values": {"band_gap_eV": 3.43, "gap_type": "direct", "least_direct_gap_eV": 3.43, "band_gap_with_spin_orbit_eV": 2.82, "sizes_of_the_largest_moments_within_atomic_spheres_μB": {"Mn": 4.54}}, "structure": {"cell": {"a": 7.618, "c": 6.492}, "sites": [["Mn", "1a", 0, 0, 0], ["Mn", "3e", 0.5, 0, 0], ["At", "2d", "1/3", "2/3", 0.3034], ["Cl", "6i", 0.167, 0.833, 0.7957]], "relaxed_in": "r²SCAN+U+rVV10 (U = 1.7 eV on Mn)", "starting_structure": "a guess, made by putting other elements into another crystal's structure, with its cell estimated from like compounds, by learned potentials and a fit to DFT's volumes"}, "ground_state": {"method": "r²SCAN+U+rVV10", "program": "dft", "energy_above_hull_meV_per_atom": 0, "band_gap_eV": 2.89, "band_gap_with_spin_orbit_eV": 2.28, "magnetic_order": "antiferromagnetic"}, "notes_on_the_results": {"notes": ["The gap with spin–orbit coupling is HSE06's, less the 0.61 eV that the coupling takes from the gap in r²SCAN+U+rVV10 on this structure.", "The remaining notes are on the crystal's structure and ground state.", "The ground state's band edges weren't searched for again with spin–orbit coupling, so its gap with that may be too wide."]}, "run_times": {"this_property": ["HSE06 single point with band energies (24 atoms, 18 k-points, bands at 2 k-points, spin-polarised): 1.7 min on 32 vCPUs (Intel Xeon)."]}}